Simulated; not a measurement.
{"formula": "V6GaSi", "space_group": "Pm-3", "property": "Bader charges", "method": {"name": "r²SCAN, with Bader's analysis of the density", "program": "our DFT code", "known_error": "In our tests on over 100 crystals, our DFT code's and VASP's mean charges of an element differed by 0.01 e in the median, and by about 0.3 e at most, in perchlorates, where our DFT code's match a calculation with all the electrons."}, "notes": ["A Bader charge is not an oxidation state: in a salt it's usually smaller, and in an alloy it also counts how the atoms share the space.", "Our own script averages the atoms' charges, and gives any maximum of the density on a bond between two like atoms of a non-metal or metalloid to those atoms.", "Electrons between the atoms, as in an electride, count as an atom's unless the density has a maximum there."], "caution": "The crystal's structure or ground state is in some doubt; see the notes after the results.", "structure": {"cell": {"a": 4.716}, "sites": [["V", "6f", 0.2567, 0, 0.5], ["Ga", "1a", 0, 0, 0], ["Si", "1b", 0.5, 0.5, 0.5]], "relaxed_in": "r²SCAN", "starting_structure": "a calculated one from the Materials Project"}, "values": {"mean_charges_e": {"V": 0.44, "Ga": -1.2, "Si": -1.47}, "mean_basin_volumes_Å3": {"V": 11.7, "Ga": 17.0, "Si": 17.7}}, "ground_state": {"method": "r²SCAN", "program": "our DFT code", "energy_above_hull_meV_per_atom": 27, "magnetic_order": "ferromagnetic"}, "notes_on_the_results": {"notes": ["The remaining notes are on the crystal's structure and ground state.", "DFT often gives a metal weak moments that the real one lacks, so this one's may not be real."]}, "run_times": {"this_property": ["Our DFT code, r²SCAN single point with Bader charges (8 atoms, 864 k-points, spin-polarised): 47 s on 4 vCPUs (AMD EPYC)."]}}